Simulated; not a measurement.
{"series": "Si on the Al site of amorphous Al₂O₃ in a stack of Al₂O₃ on Si(001), by its depth at interface 2, the lower (001) face of Si under Al₂O₃", "what_changes": "its depth, and with it the local bonds and strain, and the potential of any built-in field, which in a glass is an accident of this small cell", "about": "These values are gathered from the members' own records, and the series may have further members that aren't given here. A pair of members is compared in the methods that have both. The methods disagree on it if two put it in opposite orders, each by more than any stated margin, and it's otherwise too close to tell if one is within that margin. Signs are counted likewise. A percentage is null where the mean size is within the margin. Agreement between methods doesn't show that they're right.", "quantities": [{"quantity": "the formation energy of charge +1, in eV, with atoms exchanged with their elements and the Fermi level at the valence edge of Si", "methods_and_checks": ["Plane-wave PAW DFT, with waves that fade out about a cutoff of 510 eV and end at 561, the one k-point (¼, ¼, ¼) and 0.01 eV of Gaussian smearing. The meta-GGA r²SCAN and the screened hybrid HSE06 each relaxed all the atoms, at a fixed lattice. Each cell is a periodic stack of 200 to 350 atoms or so, and a charge's images are corrected for in a model of layered dielectrics. Each charge has the lowest form that a search found near that site with the charge kept at the defect. Where a level lies outside the stack's gap, one of its charges is only metastable, and may lie several eV over a form that gives its carrier to the bands. A layer's band edges are calculated apart, in the same functional on a k-mesh, and lined up by the potential at its inner atoms. They are the bulk material's, and lack a thin layer's confinement, though a monolayer's are those of the lone sheet. A crystal's have r²SCAN's shift from spin–orbit coupling, which nothing else has, and a glass's lie in the tails of its bands. Against 10 measured levels of dangling bonds at Si and SiC under SiO₂, HSE06 was 0.58 eV off on average (28% of the gap). That failed our check, as it did no better between like cases than predicting no change. On Si its +1/0 levels were on average 0.31 eV too low (28%), and its 0/−1 levels 0.13 eV too high (12%). On SiC those of a C adatom over a second-layer C, which may not be the measured centre, were 2.01 eV too high (62%). Against 46 measured levels of main-group defects in bulk crystals, placed in the middle of such stacks' channels, HSE06 gave a value for 43, and was 0.13 eV off on average (7% of the gap). That missed our marks, but beat predicting no change between like cases. Against 24 measured levels of transition metals placed likewise, HSE06 was 0.18 eV off on average (13% of the gap). That passed our check. Against 9 measured levels in insulators, which are less surely assigned, HSE06 gave a value for 7, and was 0.54 eV off on average (8% of the insulator's calculated gap), mostly too low. That missed our marks, but beat predicting no change between like cases. Against 36 measured valence offsets at insulators, HSE06 was 0.73 eV off on average (36% of their size), mostly too low. That missed our marks, but beat predicting no change between like cases. HSE06's isotropic hyperfine couplings were a median of 22% from 9 measured ones. That missed our marks, but beat predicting no change between like cases. On Al₂O₃ on Si(001): The disorder of so small a cell leaves a built-in field of about 0.7 V/nm in the film, in HSE06, which shifts its levels with depth."], "members": [{"member": "7.1 Å into the amorphous Al₂O₃ from interface 2, the lower (001) face of Si under Al₂O₃ (at Al250, which was bonded to five O)", "note": "In HSE06's charge +1 the stack has rebonded well beyond the defect, and an atom over 5 Å away has moved by over 1 Å. Its energy and levels include that rearrangement. In HSE06's charge +1 the atoms that have moved or rebonded reach nearly or right across the cell, so that form may need its own periodic images. ", "HSE06": 0.76, "HISS": 0.6, "r²SCAN": 1.06}, {"member": "3.6 Å into the amorphous Al₂O₃ from interface 2, the lower (001) face of Si under Al₂O₃ (at Al150, which was bonded to four O)", "note": "In HSE06 these atoms have left their sites in the clean stack, by up to 2.9 Å: in charge +1, Al151. The energies and levels of such a charge include that rearrangement.", "HSE06": -0.57, "r²SCAN": -0.24}, {"member": "2.5 Å into the amorphous Al₂O₃ from interface 2, the lower (001) face of Si under Al₂O₃ (at Al133, which was bonded to four O)", "note": "In HSE06 these atoms have left their sites in the clean stack, by up to 1.8 Å: in charge +1, Al252. The energies and levels of such a charge include that rearrangement.", "HSE06": 0.8}, {"member": "1.6 Å into the amorphous Al₂O₃ from interface 2, the lower (001) face of Si under Al₂O₃ (at Al163, which was bonded to four O)", "note": "In charge +1 the atoms ended in different forms in HSE06 and r²SCAN, so part of their difference is one of structure.", "HSE06": 0.45, "HISS": 0.32}]}]}